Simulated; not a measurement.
{"defect": "B in place of Si", "passivant": "H", "place": "3.4 Å into the Si from interface 1, the (001) interface of Si₀.₇₅Ge₀.₂₅ under Si", "stack": "Si₀.₇₅Ge₀.₂₅ on Si(001)", "series": ["H beside an impurity on one Si site of Si (at Si145) in a stack of Si₀.₇₅Ge₀.₂₅ on Si(001), by the impurity", "H beside B on the Si site of Si in a stack of Si₀.₇₅Ge₀.₂₅ on Si(001), by its depth at interface 1, the (001) interface of Si₀.₇₅Ge₀.₂₅ under Si"], "model": "The clean cell has 240 atoms and is 12.2 × 12.2 Å in the plane. It repeats 17 Å of Si₀.₇₅Ge₀.₂₅ and 16 Å of Si, with no vacuum. The cell is a coherent (001) superlattice of 17 Å of Si₀.₇₅Ge₀.₂₅ and 16 Å of Si, with Si's r²SCAN lattice constant in the plane (a = 5.444 Å). The Si₀.₇₅Ge₀.₂₅ is compressed by 0.9%. The alloy is quasi-random, with nearly its mean composition in each plane, and its band edges are those of a small cell that was chosen to match larger random ones'. It was built from the ideal lattices, and r²SCAN relaxed its atoms and, with the alloy ordered, its period.", "method": "Plane-wave PAW DFT in our DFT code, with waves that fade out about a cutoff of 510 eV and end at 561, the one k-point (¼, ¼, ¼) and 0.01 eV of Gaussian smearing. The meta-GGA r²SCAN and the screened hybrid HSE06 each relaxed all the atoms, at a fixed lattice. The learned potential PET-MAD, which knows no charge, relaxed 46 starts of the bare defect and 74 with the passivant, and proposed their forms. Rough neutral single points, and then the relaxed states' orbitals, suggested which charges could be stable with the Fermi level between about -0.3 and 1.1 eV on HSE06's scale below. No charge past ±4 was tried, nor past ±2 in a cell that differs from the clean one only by an O atom or an added H. r²SCAN relaxed the likeliest forms, and any that were built by rule, with the charge +1, 0 or −1 when bare and 0, −1 or −2 with the passivant. In each charge that the bare defect or the passivated one held, it also relaxed any new form among the lowest two that another learned potential found from those forms and 32 or more distortions. For the bare and the passivated defect that search had two rounds, whose starts and forms are counted together, repeats included. The second had more and other distortions, and handed up to twice as many forms to r²SCAN. HSE06 relaxed the lowest of them, and further starts. Each charge's lowest state was then solved again with a free spin and a search for lower electronic states. A charge counts only if it stays at the defect, and its periodic images are removed by this study's own solution of Komsa and Pasquarello's model for layered dielectrics. The single points are only of the charges that HSE06 holds. So small a cell can't show a shallow level. A layer's band edges are calculated apart, in the same functional on a k-mesh, and lined up by the potential at its inner atoms. They are the bulk material's, and lack a thin layer's confinement, though a monolayer's are those of the lone sheet. A crystal's have r²SCAN's shift from spin–orbit coupling, which nothing else has, and a glass's lie in the tails of its bands. No energy has vibrations or temperature.", "known_errors": "Against 10 measured activation energies of H₂'s reaction with dangling bonds and of the H's loss, with zero-point terms, HSE06 was 0.35 eV off on average (16% of their size). That missed our marks, but beat predicting no change between like cases. The others' mean misses were: HISS 0.36 eV (17%), r²SCAN 0.39 eV (18%). At the Si and Ge of a channel, its barriers counted from H₂ in the gas were on average 0.33 eV too low (21%), and its energies to free an H atom 0.48 eV too high (18%). Some of the measured barriers count from H₂ dissolved in the oxide, which could move that first error by 0.1 eV (6%) either way. Those are all in Si, SiGe, SiC or SiO₂, and no other material's, passivant's or step's energy was checked. r²SCAN's anharmonic X–H stretches were on average 2.6% from 12 measured ones, some of them on free surfaces. That failed our check, as it did no better between like cases than predicting no change. Against 10 measured levels of dangling bonds at Si and SiC under SiO₂, HSE06 was 0.58 eV off on average (28% of the gap). That failed our check, as it did no better between like cases than predicting no change. On Si its +1/0 levels were on average 0.31 eV too low (28%), and its 0/−1 levels 0.13 eV too high (12%). On SiC those of a C adatom over a second-layer C, which may not be the measured centre, were 2.01 eV too high (62%). Against 46 measured levels of main-group defects in bulk crystals, placed in the middle of such stacks' channels, HSE06 gave a value for 43, and was 0.13 eV off on average (7% of the gap). That missed our marks, but beat predicting no change between like cases. Against 24 measured levels of transition metals placed likewise, HSE06 was 0.18 eV off on average (13% of the gap). That passed our check. Against 7 measured valence offsets of heterojunctions, HSE06 was 0.12 eV off on average (23% of their size). That missed our marks, but beat predicting no change between like cases. HSE06's isotropic hyperfine couplings were a median of 22% from 9 measured ones. That missed our marks, but beat predicting no change between like cases. This stack's HSE06 barrier for holes from Si₀.₇₅Ge₀.₂₅ into Si, as a mean over its interfaces, is 0.04 eV (21%) over the median of 4 laboratories' measurements. A 4×4 k-mesh moved r²SCAN's formation energies of seven defects by up to 0.03 eV (about 1%) in a stack on Si that is 12 Å wide, and a Si vacancy's by 0.18 eV (about 5%) in one of 11 Å. The search for forms had one round unless the method says two, and it can miss a lower one, above all in a glass. After one round, a harder search put some charge over 0.1 eV lower in r²SCAN in 18 of 70 random defects, by 0.55 eV on average (19% of those formation energies) and up to 1.3. After two, a third round did so in 8 of 50 others, by 0.47 eV on average (23% of those formation energies) and up to 1.0. A state with fewer than two unpaired electrons had our DFT code's light search for lower electronic states, and its standard one lowered none of 180 such states. In 139 defects, VASP's r²SCAN levels on the same structures differed by 0.02 eV on average (0.8% of the first layer's HSE06 gap). In 73 cases drawn at random, a wider search from another seed found a passivated form over 0.1 eV lower in r²SCAN for 21, by up to 3.44 eV (74% of its binding energy). In 69 cases, VASP's r²SCAN binding energy on the same structures differed by 0.03 eV on average (0.5%).", "notes": ["In HSE06's charge −1 and −2 the passivant isn't bonded to B241, as it is in the rest. A level between the two sorts moves the passivant, which may have a barrier.", "The lone interstitial: In HSE06's charge +1 it brings the new bonds Si188–H241 and Si199–H241. In HSE06's charge −1 it brings the new bond Si199–H241.", "Bare: Other charges were tried only in r²SCAN, which gave none that HSE06 took up. This cell can't show a shallow level.", "With the passivant: At a level outside the gap of Si₀.₇₅Ge₀.₂₅, one of the two charges would in time give its carrier to those bands. It stays at the defect here, since this thin cell's gap is wider or its own atoms hold it."], "conventions": "Edges, levels and orbitals count from each functional's own valence edge of Si₀.₇₅Ge₀.₂₅, where that layer comes nearest to the bare defect, though a lone interstitial inside that layer counts from the edge at its own place. A built-in field makes that edge vary with depth, which moves any energy that changes the charge. A binding energy is what it takes to remove the passivant, and a reaction energy is negative where passivation gives energy off. An energy at an edge or at mid-gap has the Fermi level there in Si₀.₇₅Ge₀.₂₅, and each defect in its lowest held charge. Atoms keep their numbers in the clean stack, added ones follow those, and z runs across the layers. Each near atom is at its periodic image nearest the defect, so a bond may cross the cell's edge. An IAO charge is an atom's charge in our DFT code's intrinsic atomic orbitals.", "band_edges_eV": {"HSE06": {"Si₀.₇₅Ge₀.₂₅": {"valence": 0.0, "conduction": 0.91}, "Si": {"valence": -0.26, "conduction": 0.86}}, "HISS": {"Si₀.₇₅Ge₀.₂₅": {"valence": 0.0, "conduction": 1.17}, "Si": {"valence": -0.28, "conduction": 1.12}}, "TASK": {"Si₀.₇₅Ge₀.₂₅": {"valence": 0.0, "conduction": 0.83}, "Si": {"valence": -0.25, "conduction": 0.75}}, "r²SCAN": {"Si₀.₇₅Ge₀.₂₅": {"valence": 0.0, "conduction": 0.57}, "Si": {"valence": -0.24, "conduction": 0.52}}, "G₀W₀ from HSE06, in the bulk crystal, on HSE06's scale, with no like correction to the defect's levels": {"known_error": "G₀W₀'s edges aren't shown to be better than the hybrids'. It has no vertex terms or vibrations, its gap of Si is 1.41 eV, or 26% over the 1.12 measured at room temperature, and a start from r²SCAN made seven crystals' gaps 6 to 15% narrower.", "Si₀.₇₅Ge₀.₂₅": {"valence": -0.55, "conduction": 0.62}, "Si": {"valence": -0.81, "conduction": 0.6}}}, "binding_energy_eV": {"against a free H atom": {"with both in charge −1": {"HSE06": 0.33, "HISS": 0.18, "r²SCAN": 0.47}, "at the valence edge": {"HSE06": 2.01, "HISS": 2.28, "r²SCAN": 1.88}, "at mid-gap": {"HSE06": 1.55, "HISS": 1.7, "r²SCAN": 1.6}, "at the conduction edge": {"HSE06": 1.1, "HISS": 1.11, "r²SCAN": 1.31}}, "against interstitial H, as found at one place 6.8 Å into the Si": {"at the valence edge, where HSE06 gives that the charge +1": {"HSE06": 0.88, "r²SCAN": 0.87}, "at mid-gap, where HSE06 gives that the charge +1": {"HSE06": 0.88, "r²SCAN": 0.87}, "at the conduction edge, where HSE06 gives that the charge −1": {"HSE06": 0.08, "r²SCAN": 0.33}}}, "reaction_energy_at_mid-gap_eV": {"exchanging atoms with H₂ molecules": {"HSE06": 0.71, "HISS": 0.57, "r²SCAN": 0.74}}, "effect on the gap of Si₀.₇₅Ge₀.₂₅": {"bare, it has the charge −1 across the gap, as a fixed charge or an ionised acceptor; with the passivant, it is neutral across the gap": ["HSE06", "HISS", "TASK", "r²SCAN"]}, "lowest_held_charges_as_the_Fermi_level_rises_through_that_gap": {"bare": {"HSE06": ["−1"], "HISS": ["−1"], "TASK": ["−1"], "r²SCAN": ["−1"]}, "passivated": {"HSE06": ["0"], "HISS": ["0"], "TASK": ["0"], "r²SCAN": ["0"]}}, "charge_transition_levels_eV": {"bare": "No deep level was found.", "passivated": {"0/−1, which are never the lowest together in HSE06": {"HSE06": 1.68, "HISS": 2.1, "TASK": 1.68, "r²SCAN": 1.41}, "0/−2": {"HSE06": 1.07, "HISS": 1.39, "TASK": 1.02, "r²SCAN": 0.84}, "−1/−2, which are never the lowest together in HSE06": {"HSE06": 0.46, "HISS": 0.68, "TASK": 0.35, "r²SCAN": 0.27}}}, "agreement_of_the_functionals": {"spread_of_the_binding_energy_at_mid-gap": "0.15 eV, or 10% of HSE06's binding energy", "all_give_the_reaction_with_the_elements_one_sign": true}, "bare_at_mid-gap_in_HSE06": [{"charge": "−1", "net_spin_moment_mu_B": 0, "atoms": [{"atom": "B241", "bonds_angstrom": {"Si135": 2.079, "Si160": 2.08, "Si155": 2.081, "Si140": 2.081}, "bond_angles_degrees": [109.2, 109.2, 109.4, 109.4, 109.5, 110.1], "iao_charge": -0.79}], "new_bonds_angstrom": {"Si135–B241": 2.08, "Si140–B241": 2.08, "Si155–B241": 2.08, "Si160–B241": 2.08}, "largest_move_of_a_host_atom_angstrom": {"within 5 Å": 0.28, "beyond": 0.06}, "included_correction_for_periodic_images_eV": 0.04}], "passivated_in_HSE06": [{"charge": "0", "net_spin_moment_mu_B": 0, "atoms": [{"atom": "B241", "bonds_angstrom": {"H242": 1.336, "Si135": 2.066, "Si160": 2.068, "Si155": 2.069}, "bond_angles_degrees": [102.1, 102.9, 103.7, 115.1, 115.1, 115.3], "iao_charge": -0.6}, {"atom": "H242", "bonds_angstrom": {"B241": 1.336, "Si140": 1.611}, "bond_angles_degrees": [177.7], "iao_charge": -0.03}], "new_bonds_angstrom": {"Si135–B241": 2.07, "Si140–H242": 1.61, "Si155–B241": 2.07, "Si160–B241": 2.07, "B241–H242": 1.34}, "largest_move_of_a_host_atom_angstrom": {"within 5 Å": 0.26, "beyond": 0.05}, "included_correction_for_periodic_images_eV": 0.0, "near_atoms_angstrom": {"H242": [0.51, 0.17, -0.39], "B241": [-0.51, -0.17, 0.39], "Si140": [1.77, 0.61, -1.3], "Si135": [-1.98, -0.65, -0.98], "Si160": [0.23, -1.75, 1.49], "Si155": [-0.87, 1.56, 1.48], "Si130": [2.24, -1.33, -2.52], "Si150": [3.44, 1.17, 0.24], "Si125": [0.95, 2.41, -2.55], "Si128": [-2.66, 1.1, -2.45], "Si124": [-1.5, -2.48, -2.43], "Si149": [0.92, -3.66, 0.23], "Si170": [2.1, -1.28, 2.89], "Si148": [-1.47, 3.49, 0.23], "Si165": [0.9, 2.31, 2.88], "Si147": [-3.9, -1.3, 0.22], "Si164": [-1.49, -2.51, 2.92], "Si168": [-2.7, 1.12, 2.92], "Ge120": [0.35, -1.92, -3.85]}}, {"charge": "−1", "net_spin_moment_mu_B": 1, "atoms": [{"atom": "B241", "bonds_angstrom": {"Si155": 2.068, "Si135": 2.068, "Si140": 2.079, "Si160": 2.083}, "bond_angles_degrees": [103.6, 110.0, 110.5, 110.7, 110.9, 111.0], "iao_charge": -0.8}, {"atom": "H242", "bonds_angstrom": {"Si160": 1.642}, "iao_charge": -0.07}], "new_bonds_angstrom": {"Si135–B241": 2.07, "Si140–B241": 2.08, "Si155–B241": 2.07, "Si160–B241": 2.08, "Si160–H242": 1.64}, "largest_move_of_a_host_atom_angstrom": {"within 5 Å": 0.37, "beyond": 0.06}, "hirshfeld_spins": {"H242": 0.17, "Si164": 0.15, "Si160": 0.1, "Si170": 0.08}, "hyperfine_couplings_MHz": [{"atom": "H242", "isotope": "H-1", "isotropic": 517.8, "principal_values": [515.2, 516.9, 521.3]}, {"atom": "Si164", "isotope": "Si-29", "isotropic": -219.6, "principal_values": [-265.2, -197.4, -196.2]}, {"atom": "Si170", "isotope": "Si-29", "isotropic": -102.6, "principal_values": [-121.7, -93.4, -92.8]}, {"atom": "Si149", "isotope": "Si-29", "isotropic": -95.4, "principal_values": [-114.0, -86.4, -85.9]}], "localised_orbitals": [{"eV": 0.7, "spin": "down", "filling": 0.0, "share_on_the_near_atoms": 0.44, "largest_shares": {"H242": 0.16, "Si164": 0.12, "Si160": 0.06, "Si170": 0.06}}], "included_correction_for_periodic_images_eV": 0.04}, {"charge": "−2", "net_spin_moment_mu_B": 0, "atoms": [{"atom": "B241", "bonds_angstrom": {"Si135": 2.056, "Si155": 2.057, "Si140": 2.074, "Si160": 2.075}, "bond_angles_degrees": [96.7, 111.0, 111.4, 111.9, 112.5, 112.6], "iao_charge": -0.82}, {"atom": "H242", "bonds_angstrom": {"Si160": 1.696}, "iao_charge": -0.23}], "new_bonds_angstrom": {"Si135–B241": 2.06, "Si140–B241": 2.07, "Si155–B241": 2.06, "Si160–B241": 2.08, "Si160–H242": 1.7}, "largest_move_of_a_host_atom_angstrom": {"within 5 Å": 0.5, "beyond": 0.09}, "localised_orbitals": [{"eV": 0.32, "spin": "both", "filling": 1.0, "share_on_the_near_atoms": 0.6, "largest_shares": {"Si164": 0.17, "H242": 0.14, "Si160": 0.07, "Si149": 0.04}}], "included_correction_for_periodic_images_eV": 0.17}], "hydrogen's_vibrations_in_r²SCAN": {"charge": "0", "harmonic_modes_of_its_H_with_all_other_atoms_held_per_cm": [380, 386, 1976], "their_zero_point_energy_eV": {"H": 0.17, "D": 0.12}}, "higher_forms_with_the_passivant": {"charge 0": {"r²SCAN": [{"eV_higher": 0.32, "net_spin_moment_mu_B": 0, "new_bonds_angstrom": {"Si135–B241": 2.1, "Si140–B241": 2.09, "Si155–B241": 2.09, "Si160–B241": 2.02, "Si160–H242": 1.63, "Si170–H242": 1.57}, "broken_bonds_angstrom": {"Si160–Si170": 3.19}}]}}, "run_times": ["r²SCAN relaxation in our DFT code, 22 runs (240 to 241 atoms): 38 to 310 s each on 16 vCPUs (AMD EPYC, Intel Xeon).", "search of the defect's forms with the learned potential PET-MAD, 6 runs (240 to 241 atoms): 168 to 555 s each on 16 vCPUs (AMD EPYC, Intel Xeon).", "r²SCAN single point with a search for lower states in our DFT code, 4 runs (240 to 241 atoms): 111 to 173 s each on 16 vCPUs (AMD EPYC).", "r²SCAN rough single points on the proposed forms in our DFT code, 12 runs (240 to 241 atoms): 34 to 135 s each on 16 vCPUs (AMD EPYC, AMD EPYC 9755, Intel Xeon, Intel Xeon 6975P-C).", "r²SCAN relaxation in our DFT code, 31 runs (240 to 241 atoms): 10 to 27 s each on one H100.", "relaxations with a learned potential, and not DFT, 14 runs (240 to 241 atoms): 2 to 10 s each on one shared H100.", "r²SCAN single point with a search for lower states in our DFT code, 4 runs (240 to 241 atoms): 13 to 14 s each on one H100.", "HSE06 relaxation in our DFT code (240 atoms): 15 s on one H200.", "HSE06 single point with a search for lower states in our DFT code, 4 runs (240 to 241 atoms): 35 to 42 s each on one H200.", "HSE06 relaxation in our DFT code, 4 runs (240 to 241 atoms): 15 to 51 s each on one H100.", "HSE06 single point with a search for lower states in our DFT code, 4 runs (240 to 241 atoms): 39 to 43 s each on one H100.", "HISS single point with a search for lower states in our DFT code, 4 runs (240 to 241 atoms): 50 to 64 s each on one H100.", "HISS single point with a search for lower states in our DFT code (240 atoms): 59 s on one H200.", "TASK single point with a search for lower states in our DFT code, 4 runs (240 to 241 atoms): 12 to 14 s each on one H100.", "TASK single point with a search for lower states in our DFT code (240 atoms): 140 s on 16 vCPUs (AMD EPYC).", "r²SCAN displacements of hydrogen in our DFT code (241 atoms): 393 s on 16 vCPUs (AMD EPYC 9755).", "HSE06 relaxation in our DFT code, 2 runs (241 atoms): 200 to 261 s each on 16 vCPUs (AMD EPYC).", "HSE06 relaxation in our DFT code, 2 runs (241 atoms): 373 to 400 s each on 32 vCPUs (AMD EPYC)."]}